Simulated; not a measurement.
{"formula": "CaBi2MnO6", "space_group": "R3", "property": "surface energy and band edges", "of": {"face": "(1 1 -2 3)", "terminations": ["Bi, with O at 0.33 Å beneath it as cut", "Ca, with 2 O at 0.60 Å beneath it as cut"]}, "method": {"name": "r²SCAN+U (U = 1.7 eV on Mn) on a slab", "program": "dft"}, "notes": ["The slab's two sides differ, so its energy and stress are their means, and any pair of numbers is in the order of the terminations.", "With a U, the d or f electrons at a face may have several states, and no other was sought.", "The slab is bare and stoichiometric. A learned potential (PET-OMat) chose its cut.", "The values leave out spin–orbit coupling.", "The remaining notes are on the crystal's structure and ground state.", "In our tests on oxides, the gap in r²SCAN with a U missed measured ones by 0.5 eV on average, and was about as often too wide as too narrow.", "With spin–orbit coupling a gap in r²SCAN+U is usually too narrow, so it needn't be nearer the real one than the gap without.", "r²SCAN+U can choose the wrong magnetic order, or give one to a crystal that really has none."], "caution": "Some of these results are doubtful; see the notes after them.", "values": {"mean_surface_energy_J_per_m2": null, "ionisation_energy_eV": null, "electron_affinity_eV": null}, "structure": {"cell": {"a": 5.716, "c": 14.227}, "sites": [["Ca", "3a", 0, 0, 0], ["Bi", "3a", 0, 0, 0.2208], ["Bi", "3a", 0, 0, 0.7238], ["Mn", "3a", 0, 0, 0.5131], ["O", "9b", 0.0482, 0.77, 0.5992], ["O", "9b", 0.0914, 0.3421, 0.1113]], "relaxed_in": "r²SCAN+U (U = 1.7 eV on Mn)", "starting_structure": "a calculated one from the Alexandria database", "slab": {"atoms": 160, "thickness_A": 19.6, "surface_cell": {"a": 9.9, "b": 11.56, "gamma": 106.6}}}, "ground_state": {"method": "r²SCAN+U", "program": "dft", "energy_above_hull_meV_per_atom": 68, "magnetic_order": "antiferromagnetic"}, "notes_on_the_results": {"notes": ["As cut, the slab has an electric field inside, from a polar cut or from charge that passes between its sides, and it wasn't relaxed. Another termination of this face needn't have one. Such a field tilts a slab's levels, and makes its energy depend on its thickness. So its figures are unreliable, and none is given as a value.", "The cut breaks 9.1 Bi–O (2.30 to 2.52 Å), 5.5 Ca–O (2.21 to 2.36 Å) and 3.6 Mn–O (1.91 to 1.93 Å) bonds per nm², for the two new faces together."], "on_the_method": {"known_error": "None applies, since it gives no value."}}, "run_times": {"this_property": ["The learned potential PET-OMat, first guess at the structure, which DFT may not use (20 atoms): 10 s on 4 vCPUs (Intel Xeon).", "The learned potential PET-OMat, screening and relaxations of candidate slabs, 9 runs: from 8 s (at most 96 atoms) to 12 min (at most 200 atoms, 8 faces) on 16 vCPUs, summing to 28 min.", "r²SCAN+U single point, 33 runs (spin-polarised): from 9 s (20 atoms, 40 k-points) to 16 min (120 atoms, 35 k-points, cell with vacuum) on 16 vCPUs, summing to 2.0 h.", "r²SCAN+U single point, 6 runs (spin-polarised, cell with vacuum): from 16 min (320 atoms, 4 k-points) to 45 min (320 atoms, 15 k-points) on 32 vCPUs (Intel Xeon), summing to 2.8 h.", "r²SCAN+U relaxation in a fixed cell, 4 runs (spin-polarised, cell with vacuum): from 2.2 min (60 atoms, 4 k-points, 7 steps) to 10 min (160 atoms, 6 k-points, 10 steps) on 16 vCPUs (AMD EPYC), summing to 18 min.", "r²SCAN+U relaxation in a fixed cell (160 atoms, 16 k-points, spin-polarised, cell with vacuum, 6 steps): 27 min on 32 vCPUs (Intel Xeon).", "r²SCAN+U single point with band energies (160 atoms, 30 k-points, bands at 14 k-points, spin-polarised, cell with vacuum): 51 min on 32 vCPUs (Intel Xeon).", "r²SCAN+U single point with band energies (20 atoms, 24 k-points, bands at 1 k-point, spin-polarised): 32 s on 4 vCPUs (Intel Xeon).", "r²SCAN+U single point with band energies (100 atoms, 12 k-points, bands at 17 k-points, spin-polarised, cell with vacuum): 5.9 min on 16 vCPUs (AMD EPYC).", "HSE06 single point with band energies (20 atoms, 24 k-points, bands at 2 k-points, spin-polarised): 82 s on 16 vCPUs (AMD EPYC).", "HSE06 single point (100 atoms, 4 k-points, spin-polarised, cell with vacuum): 20 min on 16 vCPUs (Intel Xeon).", "Together these used 182 vCPU-hours.", "These runs were for 10 cuts of its faces together."]}}